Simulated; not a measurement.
{"formula": "HgCdS2", "space_group": "Pmn2_1", "property": "point defect", "of": {"defect": "F on S's site", "site": ["S", "2a", 0, 0.4207, 0.1242]}, "method": {"name": "HSE06 supercell at one k-point, with the atoms held where r²SCAN+rVV10 left them after a search in PBEsol, and corrected for its size", "program": "VASP 6.6.1, with our DFT code for the band gap and the permittivities, and pydefect 0.10.1 for the correction", "known_error": "Twenty donors' levels were 0.13 eV from measured ones on average, but the eight deeper than 0.1 eV were 0.3 off and the worst 1.2."}, "notes": ["Charges from +1 to −1 were calculated, in a supercell of 48 atoms whose images lie 9.9 Å apart. There, at one mean-value k-point, away from Γ, VASP relaxed eleven defect structures with PBEsol, and then, with r²SCAN+rVV10, the best at each charge that the defect held. A relaxation stops, often at its first step in the second functional, once it is predicted to gain under 4 meV more in the first or 8 meV in the second, and that gain is counted. One that runs out of steps may have up to 50 meV left. The size correction (after Kumagai and Oba) uses a static permittivity of 12.4 to 14.1 by axis. Of two sites it is on the one that is lowest at a charge of +1, by 0.04 eV in PBEsol. Its other charges were started only there, and on another site its levels may differ.", "Only the nearest neighbours are listed, so longer bonds may be left out.", "A shallow level's depth isn't the hybrid's own, since the model takes its mass and permittivity from the study in r²SCAN.", "The remaining notes are on the crystal's structure and ground state.", "Without spin–orbit coupling, a narrow gap in r²SCAN+rVV10 of a compound of Sb, Te, Hg or Tl can be too wide as well as too narrow."], "caution": "Some of these results are doubtful; see the notes after them.", "values": {"host_band_gap_eV": 1.24, "stable_charges": [1, 0], "transition_levels": [{"charges": "+1/0", "above_valence_band_eV": 1.24, "below_conduction_band_eV": 0.0, "kind": "shallow donor"}]}, "structure": {"cell": {"a": 4.162, "b": 7.18, "c": 6.78}, "sites": [["Hg", "2a", 0, 0.0849, 0], ["Cd", "2a", 0, 0.4174, 0.4981], ["S", "2a", 0, 0.0846, 0.6222], ["S", "2a", 0, 0.4207, 0.1242]], "relaxed_in": "r²SCAN+rVV10", "starting_structure": "a calculated one from the Alexandria database"}, "ground_state": {"method": "r²SCAN+rVV10", "program": "our DFT code", "energy_above_hull_meV_per_atom": 25, "magnetic_order": "none"}, "notes_on_the_results": {"notes": ["VASP then ran HSE06 on three of the defect's structures and on the perfect cell, with the atoms held. Those are the states that were stable in r²SCAN or might become so, and the hybrid hasn't tested any other charge. The valence-band top is the perfect cell's highest level, moved by r²SCAN's step from its k-point to the true top, and the gap of 1.2 eV is HSE06's by our DFT code. These values leave out spin–orbit coupling, which narrows the ground state's gap by 0.02 eV.", "As the Fermi level rises through the gap, the defect's charge goes from +1 to 0. (+1/0) is shallow: no deeper state of its electron was found, and a hydrogen-like model with a calculated band mass of 0.11 free-electron masses binds it by under 0.01 eV. No negative state was found to be stable in the gap (though the crossing (+1/−1) lies only 0.32 eV inside the conduction band).", "Counting from the valence-band top, the study from r²SCAN+rVV10's energies, in the same gap, has (+1/0) shallow, under 0.01 eV from the conduction-band bottom by a hydrogen-like model.", "At a charge of +1, it has 3 Cd at 2.35 Å, where S had 3 Cd at 2.53 Å and 1 Hg at 2.55 Å (of which 1 Hg is now 3.61 Å away), and lies 0.5 Å off the site.", "In HSE06 some of the charge is in a band at a charge of 0, so that state is left out.", "These further numbers aren't settled. A state at a charge of 0 isn't counted, since some of the charge is in a band. If it is counted, then by HSE06's own states, at +1, 0 and −1, (+1/0) lies 0.73 eV inside the conduction band. The energy of so spread an electron depends on the cell. At its one k-point, the perfect crystal's lowest empty level lies 1.07 eV above the conduction-band bottom, and the electron gains up to 0.11 eV by exchange with itself."]}, "run_times": {"this_property": ["Our DFT code, r²SCAN single point, 2 runs (8 atoms): 9 s (54 k-points) and 19 s (180 k-points) on 4 vCPUs (AMD EPYC).", "Our DFT code, r²SCAN single point with band energies (8 atoms, 128 k-points, bands at 142 k-points): 17 s on 16 vCPUs (AMD EPYC).", "Our DFT code, r²SCAN single point with band energies, 2 runs (8 atoms, bands at 4 k-points): 15 s (108 k-points) and 17 s (128 k-points) on 4 vCPUs (AMD EPYC).", "Our DFT code, HSE06 single point (8 atoms, 108 k-points): 58 s on 16 vCPUs (AMD EPYC).", "Our DFT code, r²SCAN DFPT Γ-point phonons, permittivity and Born charges with their ground state (8 atoms, 180 k-points, further k-points of its own for the field's response): 65 s on 16 vCPUs (AMD EPYC).", "pydefect, finite-size charge corrections, 12 runs: 2 s each on 4 vCPUs (AMD EPYC), summing to 24 s.", "Its runs, timed or not, include those on the perfect crystal, and the semilocal search for the defect's structures."]}}